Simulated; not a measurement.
{"formula": "RbSc(SeO4)2", "space_group": "P-3", "property": "effective masses", "method": {"name": "r²SCAN without spin–orbit coupling or phonons, as the bare bands' conductivity masses, averaged over each edge's carriers at 300 K", "program": "The DFT code and BoltzTraP2 26.3.1", "known_error": "We have no test on bands as narrow as its holes', whose masses depend strongly on the functional, and whose real carriers often hop as small polarons, while in our tests the electrons' masses of 12 semiconductors were 8% off HSE06's."}, "notes": ["A carrier's mass is the harmonic mean over directions.", "The distance to the next band is the least at one k-point, among the states within 0.1 eV of the edge.", "The remaining notes are on the crystal's structure and ground state.", "The gap in r²SCAN is typically 20 to 30% too narrow, by our tests."], "caution": "Some of these results are doubtful; see the notes after them.", "values": {"electron_mass_mₑ": 2.3, "electron_masses_by_direction_mₑ": {"in the ab plane": 1.6, "along c": 32}, "electron_density_of_states_mass_mₑ": 7.6, "effective_density_of_conduction_states_at_300_K_per_cm3": 5.2e+20, "conduction_bottom_at": "L", "distance_to_the_next_conduction_band_eV": 0.56, "hole_mass_mₑ": 7.9, "hole_masses_by_direction_mₑ": {"in the ab plane": 8.0, "along c": 7.5}, "hole_density_of_states_mass_mₑ": 15, "effective_density_of_valence_states_at_300_K_per_cm3": 1.4e+21, "valence_top_at": "A", "distance_to_the_next_valence_band_eV": 0.0}, "structure": {"cell": {"a": 5.2, "c": 8.451}, "sites": [["Rb", "1a", 0, 0, 0], ["Sc", "1b", 0, 0, 0.5], ["Se", "2d", "1/3", "2/3", 0.2847], ["O", "2d", "1/3", "2/3", 0.0936], ["O", "6g", 0.0615, 0.3469, 0.351]], "relaxed_in": "r²SCAN", "starting_structure": "a calculated one from the Alexandria database"}, "ground_state": {"method": "r²SCAN", "program": "dft", "energy_above_hull_meV_per_atom": 0, "magnetic_order": "none"}, "notes_on_the_results": {"notes": ["Two bands meet at the valence top, to within 5 meV.", "HSE06 puts the conduction bottom at Γ, so the electrons' masses may differ from these."]}, "run_times": {"this_property": ["r²SCAN single point with band energies, 2 runs (12 atoms, 48 k-points): 6 s (bands at 2 k-points) and 10 s (bands at 52 k-points) on 4 vCPUs (AMD EPYC).", "r²SCAN single point with band energies, 4 runs (12 atoms, 48 k-points): from 9 s (bands at 260 k-points) to 30 s (bands at 293 k-points) on 16 vCPUs, summing to 66 s.", "BoltzTraP2, band interpolation and Boltzmann transport (12 atoms, 7 bands, 565 irreducible k-points): 6 s on 4 vCPUs (AMD EPYC).", "Together these used 19 vCPU-minutes."]}}